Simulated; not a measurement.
{"formula": "Ba2BeSb2", "space_group": "Ibam", "property": "band gap", "method": {"name": "HSE06, without phonons or spin–orbit coupling, but for the values that name the coupling", "program": "dft", "known_error": "In our tests on 27 semiconductors to which it gave under 1 eV, HSE06 missed the measured gap by 0.2 eV on average."}, "notes": ["HSE06's band edges were sought on its k-mesh, at points where the ground state's bands lie at or near their edges, and where its own levels pointed to a narrower gap. So a place that symmetry doesn't fix is usually taken from those bands, and is only rough.", "The change that spin–orbit coupling makes to the gap is from HSE06 made self-consistent with it.", "In our tests on 16 gaps under 4 eV, HSE06 with the coupling was 0.2 eV narrower than measured on average, and it can be 1 eV narrower in an ionic crystal.", "Coordinates of k are in the reciprocal axes of the conventional cell."], "values": {"band_gap_eV": 0.89, "gap_type": "indirect", "valence_top_at": "near k = (0, 0.08, 0.17)", "conduction_bottom_at": "zone-boundary point k = (0, 1, 0)", "least_direct_gap_eV": 1.01, "least_direct_gap_at": "zone-boundary point k = (0, 1, 0)", "band_gap_with_spin_orbit_eV": 0.7, "least_direct_gap_with_spin_orbit_eV": 0.86}, "structure": {"cell": {"a": 7.118, "b": 13.997, "c": 6.774}, "sites": [["Ba", "8j", 0.2008, 0.3628, 0], ["Be", "4a", 0, 0, 0.25], ["Sb", "8j", 0.1916, 0.1042, 0]], "relaxed_in": "r²SCAN+rVV10", "starting_structure": "a calculated one, made by putting other elements into a structure from the Materials Project or the Crystallography Open Database and relaxing it with the learned potential PET-OMat"}, "ground_state": {"method": "r²SCAN+rVV10", "program": "dft", "energy_above_hull_meV_per_atom": 20, "band_gap_eV": 0.65, "band_gap_with_spin_orbit_eV": 0.49, "magnetic_order": "none"}, "run_times": {"this_property": ["HSE06 single point with band energies, 2 runs (10 atoms): 20 s (16 k-points, bands at 2 k-points) and 35 s (48 k-points, bands at 4 k-points) on 16 vCPUs (Intel Xeon).", "HSE06+SOC single point with band energies (10 atoms, 16 k-points, bands at 2 k-points): 1.9 min on 16 vCPUs (Intel Xeon).", "Together these used 46 vCPU-minutes."]}}